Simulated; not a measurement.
{"material": "amorphous SiO₂/largely crystalline HfO₂ with an oxide layer of 75% Pb and 25% Sc", "family": "dipole layers between amorphous silica and largely crystalline hafnia", "design": {"dopant": "Sc", "codopant": "Pb", "share": 75}, "added_cations_1e14_per_cm2": {"Pb": 5.44, "Sc": 1.81}, "method": "Learned potentials made this structure. NEP89 quenched the two films, and PET-MAD relaxed them, and then, with every mass set to 25 u, melted the middle of the stack at 5000 K, held it at 3200 K for 4.5 ps, cooled it to 1400 K in 9 ps and then to 100 K, and relaxed it. r²SCAN at 500 eV (PAW, Γ point, dipole correction) then relaxed it for up to 12 steps, towards 0.12 eV/Å. Atoms tagged 0 stayed where the potentials put them, and those tagged 2 moved as one body. The undoped stacks' and crystalline oxides' values were calculated beforehand in the DFT code, with the same PAW files. A threshold shift is the vacuum step of a blank, which is the same stack with a layer of HfO₂, less this stack's.", "check_against_measurements": "This method missed its check: for six elements, differences between mean shifts were 0.32 V off, where 0.25 was allowed and predicting no change gives 0.44. That supports a large change's direction, and not its size. The other quantities are unchecked. No measured shift was compared for Pb. Measured with Sc alone, in other stacks: −0.05 V for a whole film of its oxide, with fixed charge taken out (Adachi et al., ECS Transactions 11(4), 157, 2007).", "limits": "There is no silicon channel, gate metal or fixed charge, and the layer was put at the interface by hand. The potentials have no explicit long-range electrostatics. PET-MAD's energies favour large dipoles more than r²SCAN's do, so it probably exaggerates differences between layers. The slab's free faces can set its gap. The melt's height is fixed by an assumed volume for each oxide, which the added thickness mostly repeats.", "note": "This is one small glass. Its step scatters from glass to glass by 0.6 to 1.2 V, depending on the layer, so only the mean of many is a prediction. A state's shares are as the DFT code divides it among the atoms, and another division would give other shares.", "zero_of_the_shifts": "The blank only adds HfO₂ to HfO₂, which should shift nothing, yet its vacuum step lies 0.26 ± 0.05 V from that of the stack with no layer, for an unknown cause. So the zero of these shifts is unsure by about that much, and those from the blank were mostly more negative than the measured ones.", "threshold_shift_of_all_cells_V": {"mean": -0.781, "standard_error": 0.069, "cells": 127, "mean_from_the_stack_with_no_layer": -0.507}, "r2SCAN": {"vacuum_step_hafnia_less_silica_eV": -0.864, "slab_gap_eV": 2.959, "highest_filled_state_shares": {"O": 0.77, "Si": 0.01, "Hf": 0.02, "Pb": 0.18, "Sc": 0.01}, "lowest_empty_state_shares": {"O": 0.33, "Si": 0.02, "Hf": 0.01, "Pb": 0.64, "Sc": 0.0}, "threshold_shift_V": -0.776, "largest_force_left_eV_per_angstrom": 0.108, "dopants": {"Pb": {"effective_coordination_number": 3.28, "oxygen_bond_angstrom": 2.355, "share_of_its_oxygens_on_Si": 0.47, "share_of_its_oxygens_on_Hf": 0.65}, "Sc": {"effective_coordination_number": 5.14, "oxygen_bond_angstrom": 2.071, "share_of_its_oxygens_on_Si": 0.45, "share_of_its_oxygens_on_Hf": 0.64}}, "Si_O_Si_bridges": 42, "oxygens_on_one_Si": 12, "O_O_bonds": 0}, "HSE06_on_that_structure": {"vacuum_step_hafnia_less_silica_eV": -0.964, "slab_gap_eV": 3.725}, "structure_from_the_learned_potentials": {"cell_angstrom": [10.5, 10.5, 29.0], "elements": "O O Si O Si O Si O O O O Si O Si O O Si O O O O O O Si O O O O Si O O O Si Si Si O O Si O O Si O Si O O Si Si O O Si O Si Si O Si Si O O O O O O O O O O O Si O O Si Si O O Hf Hf O O O Hf Hf O O O O Hf Hf O Hf O Hf Hf O O O O O O O Hf Hf O O O O O O O O O Hf Hf O O O Hf Hf O O Hf O Hf O O O O Hf O Hf Hf O Hf Hf O O O O O Hf O Hf O O O O Pb O O Sc O Pb O O Sc Pb O Pb O Pb Pb O", "tags": "00001100111011010101000000110000100001011011001110101111010001100100101011122122111212212221211121221111211112211212122221222111222112221212122111111111111111111", "positions_angstrom": [[2.664, 7.051, 7.274], [5.564, 3.476, 7.746], [6.219, 0.589, 6.775], [2.446, 10.055, 8.685], [5.604, 3.627, 11.135], [6.43, 0.153, 10.231], [6.163, 3.412, 6.245], [1.375, 8.033, 5.241], [5.288, 0.152, 12.602], [6.942, 6.765, 9.873], [7.448, 6.896, 13.942], [8.824, 4.387, 7.063], [1.959, 8.295, 14.922], [5.147, 1.532, 13.501], [7.292, 1.156, 7.888], [0.903, 5.389, 10.69], [5.41, 6.345, 5.752], [4.218, 6.91, 9.69], [6.736, 7.254, 5.442], [0.271, 10.302, 9.957], [0.376, 8.959, 7.493], [8.032, 5.595, 7.743], [9.531, 3.603, 8.303], [0.558, 3.048, 8.325], [3.46, 4.846, 8.324], [6.916, 9.828, 6.041], [5.61, 5.278, 11.357], [6.722, 2.83, 10.211], [0.179, 8.973, 5.894], [4.008, 6.889, 5.057], [3.392, 2.081, 8.346], [5.607, 4.732, 5.428], [7.265, 7.417, 15.461], [7.649, 8.38, 6.233], [3.836, 6.4, 8.201], [9.908, 4.815, 5.922], [5.872, 1.86, 5.778], [10.355, 1.262, 10.536], [5.21, 6.528, 7.35], [1.276, 7.929, 9.81], [7.219, 1.859, 15.973], [7.77, 8.082, 7.843], [5.547, 6.8, 10.65], [9.484, 6.852, 9.54], [9.162, 8.438, 5.595], [3.307, 0.58, 7.723], [8.088, 6.823, 8.778], [0.251, 1.609, 12.03], [8.53, 8.49, 15.467], [0.934, 4.253, 5.817], [5.791, 7.883, 16.036], [4.21, 3.451, 8.609], [7.29, 1.387, 9.569], [5.407, 2.864, 12.539], [1.05, 9.285, 8.946], [6.24, 9.744, 11.613], [0.987, 2.714, 5.195], [4.256, 3.41, 10.24], [1.383, 4.032, 7.346], [1.86, 5.415, 5.184], [4.829, 0.07, 7.471], [0.841, 2.545, 9.841], [8.831, 1.421, 10.047], [2.594, 0.757, 6.268], [7.766, 3.491, 6.264], [6.273, 1.564, 14.655], [0.278, 0.039, 5.388], [2.464, 6.873, 5.654], [5.509, 8.244, 11.436], [0.528, 1.597, 7.577], [0.255, 6.848, 10.558], [1.073, 1.298, 6.047], [0.86, 10.48, 16.41], [9.904, 4.838, 18.174], [5.967, 6.942, 18.063], [2.499, 8.702, 23.522], [1.028, 8.705, 22.128], [8.742, 2.144, 15.524], [8.999, 8.713, 21.921], [2.501, 1.7, 23.521], [6.132, 10.346, 18.564], [7.724, 0.154, 19.783], [4.94, 10.389, 20.308], [1.353, 10.453, 23.942], [10.254, 1.698, 18.323], [2.5, 5.198, 23.519], [10.416, 3.451, 22.406], [1.203, 3.337, 16.309], [7.753, 5.204, 23.506], [3.798, 6.951, 23.892], [5.163, 6.952, 22.416], [1.029, 0.018, 18.448], [3.796, 10.451, 23.897], [2.273, 6.981, 20.092], [10.05, 8.912, 18.144], [1.983, 5.274, 18.282], [9.0, 1.702, 21.924], [2.383, 1.656, 18.056], [1.031, 5.201, 22.123], [5.16, 10.452, 22.419], [3.476, 5.25, 19.779], [7.203, 8.415, 18.791], [2.438, 10.459, 19.944], [4.706, 5.272, 18.112], [3.745, 8.706, 21.936], [2.419, 3.412, 19.877], [4.729, 8.801, 18.188], [4.885, 3.538, 20.288], [7.052, 0.553, 16.951], [6.275, 8.703, 22.123], [5.164, 3.451, 22.416], [8.785, 4.978, 19.822], [10.214, 3.435, 20.316], [6.277, 1.7, 22.129], [9.855, 6.934, 20.049], [10.418, 6.952, 22.405], [8.873, 8.856, 19.755], [9.05, 6.956, 23.874], [6.607, 10.45, 23.94], [7.752, 8.704, 23.508], [9.003, 5.204, 21.921], [3.468, 8.647, 19.816], [1.353, 3.452, 23.943], [9.048, 10.455, 23.884], [3.749, 1.699, 21.935], [10.238, 10.421, 20.265], [9.008, 1.714, 19.863], [2.07, 8.604, 18.121], [7.754, 1.701, 23.512], [10.415, 10.455, 22.409], [3.797, 3.448, 23.892], [0.853, 6.926, 18.469], [3.626, 1.715, 19.791], [6.277, 5.204, 22.122], [6.608, 3.456, 23.937], [1.355, 6.95, 23.937], [4.857, 6.991, 20.162], [9.048, 3.454, 23.877], [0.088, 8.717, 15.842], [3.749, 5.198, 21.935], [1.026, 3.4, 18.335], [1.031, 1.703, 22.127], [6.609, 6.954, 23.935], [7.724, 3.184, 19.599], [10.344, 7.489, 12.007], [1.602, 9.002, 12.787], [3.675, 1.592, 14.18], [10.288, 9.446, 13.933], [6.055, 3.685, 18.545], [0.228, 6.837, 16.557], [3.456, 2.844, 16.124], [6.717, 3.213, 16.729], [7.089, 5.604, 19.129], [8.765, 8.273, 13.205], [3.717, 9.249, 15.936], [7.694, 9.501, 12.206], [0.219, 1.599, 14.816], [5.108, 1.679, 18.426], [9.277, 4.939, 15.99], [1.672, 3.63, 11.757], [7.502, 6.31, 16.663]]}, "structure_after_r2SCAN": {"cell_angstrom": [10.5, 10.5, 29.0], "elements": "O O Si O Si O Si O O O O Si O Si O O Si O O O O O O Si O O O O Si O O O Si Si Si O O Si O O Si O Si O O Si Si O O Si O Si Si O Si Si O O O O O O O O O O O Si O O Si Si O O Hf Hf O O O Hf Hf O O O O Hf Hf O Hf O Hf Hf O O O O O O O Hf Hf O O O O O O O O O Hf Hf O O O Hf Hf O O Hf O Hf O O O O Hf O Hf Hf O Hf Hf O O O O O Hf O Hf O O O O Pb O O Sc O Pb O O Sc Pb O Pb O Pb Pb O", "tags": "00001100111011010101000000110000100001011011001110101111010001100100101011122122111212212221211121221111211112211212122221222111222112221212122111111111111111111", "positions_angstrom": [[2.664, 7.051, 7.274], [5.564, 3.476, 7.746], [6.219, 0.589, 6.775], [2.446, 10.055, 8.685], [5.661, 3.585, 11.115], [6.534, 0.078, 10.184], [6.163, 3.412, 6.245], [1.375, 8.033, 5.241], [5.561, 0.054, 12.59], [6.98, 6.698, 9.86], [7.894, 6.761, 13.667], [8.824, 4.387, 7.063], [2.414, 8.112, 14.572], [5.52, 1.438, 13.467], [7.292, 1.156, 7.888], [0.939, 5.269, 10.374], [5.41, 6.345, 5.752], [4.254, 6.886, 9.697], [6.736, 7.254, 5.442], [0.296, 10.245, 9.987], [0.376, 8.959, 7.493], [8.032, 5.595, 7.743], [9.531, 3.603, 8.303], [0.558, 3.048, 8.325], [3.46, 4.846, 8.324], [6.916, 9.828, 6.041], [5.647, 5.234, 11.353], [6.759, 2.791, 10.17], [0.179, 8.973, 5.894], [4.008, 6.889, 5.057], [3.392, 2.081, 8.346], [5.607, 4.732, 5.428], [7.796, 7.163, 15.219], [7.649, 8.38, 6.233], [3.836, 6.4, 8.201], [9.908, 4.815, 5.922], [5.872, 1.86, 5.778], [10.397, 1.234, 10.52], [5.21, 6.528, 7.35], [1.365, 7.874, 9.694], [7.862, 1.691, 15.679], [7.77, 8.082, 7.843], [5.6, 6.751, 10.644], [9.517, 6.904, 9.513], [9.162, 8.438, 5.595], [3.307, 0.58, 7.723], [8.113, 6.824, 8.768], [0.289, 1.637, 11.999], [9.061, 8.248, 15.238], [0.934, 4.253, 5.817], [6.357, 7.635, 15.832], [4.21, 3.451, 8.609], [7.34, 1.355, 9.552], [5.52, 2.795, 12.507], [1.066, 9.269, 8.931], [6.444, 9.645, 11.555], [0.987, 2.714, 5.195], [4.294, 3.39, 10.238], [1.383, 4.032, 7.346], [1.86, 5.415, 5.184], [4.829, 0.07, 7.471], [0.885, 2.501, 9.812], [8.887, 1.41, 10.005], [2.594, 0.757, 6.268], [7.766, 3.491, 6.264], [6.809, 1.548, 14.414], [0.278, 0.039, 5.388], [2.464, 6.873, 5.654], [5.614, 8.192, 11.432], [0.528, 1.597, 7.577], [0.365, 6.766, 10.416], [1.073, 1.298, 6.047], [1.542, 10.269, 16.146], [10.57, 4.716, 17.918], [6.617, 6.79, 17.829], [3.199, 8.55, 23.244], [1.728, 8.553, 21.851], [9.362, 1.866, 15.136], [9.699, 8.562, 21.644], [3.201, 1.548, 23.244], [6.801, 10.189, 18.262], [8.413, 0.012, 19.451], [5.633, 10.253, 20.032], [2.053, 10.302, 23.665], [10.91, 1.54, 18.044], [3.2, 5.046, 23.242], [11.116, 3.3, 22.129], [1.772, 3.232, 16.101], [8.453, 5.052, 23.228], [4.498, 6.799, 23.614], [5.863, 6.801, 22.138], [1.697, -0.12, 18.176], [4.497, 10.3, 23.619], [2.951, 6.838, 19.814], [10.72, 8.76, 17.87], [2.661, 5.117, 18.016], [9.7, 1.551, 21.646], [3.035, 1.538, 17.807], [1.732, 5.049, 21.846], [5.861, 10.301, 22.141], [4.156, 5.095, 19.516], [7.888, 8.26, 18.516], [3.121, 10.304, 19.653], [5.379, 5.106, 17.864], [4.445, 8.555, 21.658], [3.105, 3.268, 19.634], [5.4, 8.672, 17.935], [5.575, 3.378, 20.016], [7.651, 0.349, 16.599], [6.975, 8.552, 21.845], [5.864, 3.3, 22.138], [9.456, 4.84, 19.564], [10.912, 3.281, 20.031], [6.977, 1.549, 21.852], [10.547, 6.792, 19.777], [11.118, 6.801, 22.127], [9.547, 8.708, 19.48], [9.75, 6.804, 23.596], [7.307, 10.299, 23.663], [8.452, 8.552, 23.23], [9.703, 5.053, 21.643], [4.152, 8.504, 19.549], [2.053, 3.301, 23.665], [9.748, 10.304, 23.607], [4.449, 1.548, 21.658], [10.924, 10.272, 19.986], [9.676, 1.562, 19.592], [2.763, 8.44, 17.819], [8.455, 1.55, 23.234], [11.115, 10.304, 22.131], [4.497, 3.296, 23.614], [1.53, 6.767, 18.196], [4.324, 1.569, 19.518], [6.977, 5.052, 21.844], [7.308, 3.304, 23.659], [2.055, 6.798, 23.66], [5.547, 6.845, 19.892], [9.748, 3.302, 23.6], [0.617, 8.562, 15.593], [4.449, 5.047, 21.658], [1.666, 3.259, 18.137], [1.731, 1.552, 21.849], [7.309, 6.803, 23.658], [8.414, 3.048, 19.357], [10.651, 7.323, 11.93], [1.994, 8.872, 12.525], [4.137, 1.397, 14.304], [10.726, 9.409, 13.729], [6.76, 3.538, 18.277], [0.848, 6.688, 16.295], [4.024, 2.903, 15.969], [7.505, 3.042, 16.512], [7.772, 5.464, 18.885], [9.136, 8.24, 13.042], [4.162, 9.045, 15.692], [7.931, 9.372, 12.036], [0.887, 1.414, 14.565], [5.786, 1.536, 18.143], [9.961, 4.769, 15.725], [1.666, 3.657, 11.682], [8.104, 6.055, 16.39]]}, "run_times": ["melt and quench of 2 cells with the learned potential PET-MAD, 64 runs (161 atoms): 2,574 to 8,389 s each on 4 vCPUs (AMD EPYC, Intel Xeon).", "r²SCAN relaxation, 128 runs (161 atoms): 114 to 1,259 s each on 16 vCPUs (AMD EPYC, Intel Xeon).", "HSE06 single point, 4 runs (161 atoms): 429 to 962 s each on 16 vCPUs (AMD EPYC, Intel Xeon)."]}